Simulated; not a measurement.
{"formula": "WNi5Zn4", "space_group": "P4/mmm", "property": "optical response and colour of a metal", "method": {"name": "r²SCAN", "program": "dft", "known_error": "In our tests on 21 metals, its reflectance near 633 nm missed the measured one by 4 percentage points in the median, but by 19 to 28 in copper, TiN and AuAl₂, and in an earlier test by 38 in VN."}, "notes": ["The spectrum is that of independent particles, without local fields or spin–orbit coupling. The free electrons' damping isn't calculated, but taken as 0.1 eV. The transitions between bands are smeared by 0.1 eV, and their lifetimes, which would smooth peaks and dips, are left out.", "A reflectance is a flat surface's at normal incidence, and the colour is that of its mirror reflection in daylight. They and ε are means over polarisations. The film is free-standing and has that mean ε, and the sunlight is AM1.5G. The sphere is far smaller than the wavelength, and a value for a range is a mean over photon energy.", "The lowest plasmon is taken as the first energy at which ε₁ rises through zero with an ε₂ under 2, or under 5 if that zero is sharp. The strongest peak of energy loss can lie far higher. Over 8 eV ε₁ often grazes zero, so the plasmon can be many eV wide, and another zero could have counted. Its energy hasn't been tested against measurement."], "values": {"unscreened_plasma_energy_of_free_electrons_eV": 4.97, "least_unscreened_plasma_energy_over_polarisations_eV": 4.89, "polarisation_of_plasmon_and_onset": "none, as they are those of the mean ε", "lowest_plasmon_eV": 14.02, "interband_onset_eV": null, "reflectance_percent": {"450 nm": 46, "550 nm": 59, "633 nm": 61, "650 nm": 62}, "permittivity_at_633_nm": {"ε1": -6.9, "ε2": 19}, "interband_ε2": {"0.5 eV": 83, "0.75 eV": 69, "1 eV": 32, "1.25 eV": 27, "1.5 eV": 23, "2 eV": 18, "3 eV": 10, "5 eV": 9.9}, "plasmonic_quality_−ε1/ε2_at_633_nm": 0.36, "colour_CIELAB": {"L*": 81, "a*": -1, "b*": 11, "C*": 11}, "sunlight_absorbed_by_an_opaque_piece_percent": 36, "daylight_through_a_10_nm_film_percent": 27, "width_of_hyperbolic_range_eV": 0.0, "absorption_of_a_small_sphere_in_water_um2_per_um3": {"400 to 700 nm": 20, "700 to 1350 nm": 4.7}, "mean_interband_ε2_from_800_to_2500_nm": 44}, "structure": {"cell": {"a": 2.669, "c": 16.659}, "sites": [["W", "1a", 0, 0, 0], ["Ni", "1d", 0.5, 0.5, 0.5], ["Ni", "2h", 0.5, 0.5, 0.1091], ["Ni", "2h", 0.5, 0.5, 0.3053], ["Zn", "2g", 0, 0, 0.2085], ["Zn", "2g", 0, 0, 0.4029]], "relaxed_in": "r²SCAN", "starting_structure": "a calculated one from the Alexandria database"}, "ground_state": {"method": "r²SCAN", "program": "dft", "energy_above_hull_meV_per_atom": 23, "magnetic_order": "none"}, "notes_on_the_results": {"notes": ["The free electrons' plasma energy is 4.97 eV (4.9 across c and 5.1 along c). The mean ε₁ first rises through zero at 3.01 eV, but with an ε₂ of 10 that is too damped to count as a plasmon. The lowest zero that is sharp, or has little loss, is the plasmon at 14.02 eV.", "Up to 8 eV, the mean ε₂ of the transitions between bands has a local peak of 15 at 4.2 eV. It is already over 1 at 0.3 eV, the lowest energy that is looked at, so no onset is given. A clear window, in which it stays under 1 just above the plasmon, is looked for only where the plasmon lies under 5 eV.", "At 633 nm, depending on the polarisation, it reflects 60% across c and 65% along c, a contrast of 5 points.", "The absorption of a small sphere of it in water has no strong, clear peak between 0.5 and 5 eV, but rises to 54 μm² per μm³ by 5 eV. The sphere's plasmon needs ε₁ near −3.5 and a small ε₂.", "From 3.74 eV to 3.95 eV, ε₁ is negative for one polarisation and positive for another, and that is the widest of several such stretches. But to count as hyperbolic it has to be larger in size than ε₂ in both, and no such range is 0.05 eV wide. Within that stretch it comes nearest at 3.88 eV, where ε is 5.5 + 11i across c and −0.36 + 12i along c."]}, "run_times": {"this_property": ["r²SCAN single point with independent-particle optics (10 atoms, 512 k-points, 128-point k-mesh for the optics, 147 bands, k·p interpolation between the k-points): 2.2 min on 4 vCPUs (AMD EPYC)."]}}